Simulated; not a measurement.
{"formula": "BaPd2In3", "space_group": "Cmcm", "property": "Bader charges", "method": {"name": "r²SCAN, with Bader's analysis of the density", "program": "our DFT code", "known_error": "In our tests on over 100 crystals, our DFT code's and VASP's mean charges of an element differed by 0.01 e in the median, and by about 0.3 e at most, in perchlorates, where our DFT code's match a calculation with all the electrons."}, "notes": ["Sites are numbered by element in the order of the structure's list, and are given only where an element's atoms differ by 0.05 e or more.", "A Bader charge is not an oxidation state: in a salt it's usually smaller, and in an alloy it also counts how the atoms share the space.", "Our own script averages the atoms' charges, and gives any maximum of the density on a bond between two like atoms of a non-metal or metalloid to those atoms.", "Electrons between the atoms, as in an electride, count as an atom's unless the density has a maximum there."], "structure": {"cell": {"a": 11.312, "b": 8.794, "c": 5.83}, "sites": [["Ba", "4c", 0, 0.1514, 0.25], ["Pd", "8e", 0.2945, 0, 0], ["In", "4c", 0, 0.5557, 0.25], ["In", "8g", 0.1918, 0.7786, 0.25]], "relaxed_in": "r²SCAN", "starting_structure": "a calculated one from the Alexandria database"}, "values": {"mean_charges_e": {"Ba": 1.2, "Pd": -0.75, "In": 0.1}, "charges_of_unlike_sites_e": {"In1": 0.17, "In2": 0.06}, "mean_basin_volumes_Å3": {"Ba": 29.1, "Pd": 22.3, "In": 23.8}}, "ground_state": {"method": "r²SCAN", "program": "our DFT code", "energy_above_hull_meV_per_atom": 9, "magnetic_order": "none"}, "run_times": {"this_property": ["Our DFT code, r²SCAN single point with Bader charges (12 atoms, 288 k-points): 53 s on 4 vCPUs (AMD EPYC)."]}}